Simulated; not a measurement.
{"property": "binding energies and charge levels of a defect pair", "host": "cubic BN", "formula": "BN", "space_group": "F-43m", "defect": "Mg on a site of B next to O on a site of N", "symbol": "Mg_B–O_N", "method": "The defects' values and the gaps are calculated by DFT, and not measured. The main ones are the hybrid HSE06's, with PBE0's and r²SCAN's beside them where those were obtained. The program is the DFT code, a plane-wave PAW code, at 420 eV, with one mean-value k-point in each supercell. In every functional the cell is held at r²SCAN's lattice, and the host's sites and the distances between them are r²SCAN's. At each charge r²SCAN relaxed many starts in the small cell (sites, bonds made or broken, spins and random moves), and the best of those in the main cell. HSE06 then relaxed the best few at the charges that might be stable, with further starts where a carrier might settle on one atom. PBE0, whose gap is wider, relaxed HSE06's lowest states again. Charged cells have Kumagai and Oba's correction (Phys. Rev. B 89, 195205), by our own code, with the static permittivity. Band edges are the perfect crystal's in the same functional, a hybrid's from a coarse mesh plus r²SCAN's change to a fine one, and they aren't shifted to the measured gap. As a check of the size, r²SCAN's lowest structures were relaxed again in the large cell. There is no spin–orbit coupling, dispersion term or vibrational energy. Each run's spin is collinear and fixed. Open shells with no net spin were tried only on dangling bonds in a covalent crystal, or where some moments had turned over by themselves. Holes on separate anions were mostly tried only with parallel spins, so their net spin is undecided.", "known_error": "Against 60 measured levels of pairs, most of them in Si and none a deep one in an oxide, this method's HSE06 missed by 0.09 eV on average and by at most 0.42, so close levels or spins may be in the wrong order, and 14 of the 60 came out metastable or at or beyond a band's edge. Against 18 measured binding energies HSE06 missed by 0.21 eV on average and by at most 0.74, nearly always binding too strongly. Other functionals' values weren't checked against measurements. Levels in wide-gap oxides and nitrides are probably less sure, since they move with the share of exact exchange. The large cell moved about 95% of r²SCAN's levels and bindings by 0.09 eV or less, though it tends to move a layered host's further. Searching 61 defects again, with three times the random moves, found a lower state in HSE06 for 5 of them, by 0.2 to 0.5 eV, and at 7 of 183 stable charges.", "definitions": "The two parts are nearest neighbours of their kinds of site, and an interstitial lies beside its partner or on an atom beside it. A binding energy is the separate parts' energy less the pair's, so it's positive where they attract. At a fixed charge the parts share it in the cheapest way that their counted states allow, which may leave a hole (h⁺) or an electron (e⁻) to the crystal. At a given Fermi level each has its own stable charge, and electrons come and go at that level. A neutral defect is the lowest of its neutral state and its charged ones with their carriers given to the crystal, at the band's edge or self-trapped. Each charge has the lowest sites, shape and spin that were found for it, so a level may join states on unlike sites. Levels are thermodynamic. Stable charges, structures and unlabelled values are HSE06's. A level at or just beyond an edge is of a localised state, and may lie inside the real gap, above all where HSE06's is too narrow. Another functional's values are for the same charges, from its own valence band, and may lie outside its own gap. They're left out where no such state was obtained in it, or its lowest isn't counted. A state isn't counted if a carrier has over 30% of its weight spread on the far half of the atoms, so shallow, hydrogen-like levels are missing, and such a donor or acceptor shows as charged across the gap. Nor is one in which the host breaks down at an extreme charge, by joining its anions with more holes than the parts bring or by further atoms leaving their sites, though most that have a milder charge's shape do count, as do most pairs with v_O at +2. Such states weren't searched in full. A state's energy is its cell's less the perfect cell's, with its electrons exchanged at the valence band's top and no reservoir for its atoms. Its nearest atoms are in Å from its middle. An atom's moment is the spin in its share of the cell, which can be a neighbour's dangling bond's. A small v is a vacancy.", "notes_with_values_in_HSE06_unless_they_name_another_method": [], "band_gap_eV": {"HSE06": 5.79, "PBE0": 6.56, "r2SCAN": 5.0}, "binding_energies": {"at_fixed_charge": [{"reaction": "Mg_B(-1) + O_N(+1) → Mg_B–O_N(0)", "binding_eV": {"HSE06": 1.94, "PBE0": 1.94, "r2SCAN": 1.88, "r2SCAN_in_the_large_cell": 1.87}}], "by_fermi_level_in_HSE06": [{"fermi_level": "the valence band's top", "reaction": "Mg_B(+1) + O_N(+1) + 2 e⁻ → Mg_B–O_N(0)", "binding_eV": {"HSE06": 1.25}}, {"fermi_level": "mid-gap", "reaction": "Mg_B(-1) + O_N(+1) → Mg_B–O_N(0)", "binding_eV": {"HSE06": 1.94}}, {"fermi_level": "the conduction band's bottom", "reaction": "Mg_B(-1) + O_N(-1) → Mg_B–O_N(0) + 2 e⁻", "binding_eV": {"HSE06": 1.18}}], "between_neutral_defects_in_HSE06": {"binding_eV": {"HSE06": 6.75}, "with_their_carriers_in_the_crystal": []}, "further_apart_in_r2SCAN": {"charge": 0, "about": "Some pairings beyond nearest neighbours, on the nearest pair's kinds of site, each relaxed once at its spin, with no search. A negative energy means that it's bound more strongly.", "pairings": [{"sites_apart_Å": 2.99, "energy_above_the_nearest_pair_eV": {"r2SCAN": 1.22}}]}}, "stable_charges_in_HSE06": [0], "charge_transition_levels": [], "levels_at_or_just_beyond_an_edge_in_HSE06": [{"transition": "(0/-2)", "above_valence_band_eV": {"HSE06": 5.92, "PBE0": 6.31, "r2SCAN": 5.32, "r2SCAN_in_the_large_cell": 5.31}, "below_conduction_band_in_HSE06_eV": -0.13, "below_conduction_band_in_PBE0_eV": 0.25}], "parts_alone": {"Mg_B": {"stable_charges_in_HSE06": [1, 0, -1], "charge_transition_levels": [{"transition": "(+1/0)", "above_valence_band_eV": {"HSE06": 0.07, "PBE0": 0.39, "r2SCAN": -0.09, "r2SCAN_in_the_large_cell": -0.07}, "below_conduction_band_in_HSE06_eV": 5.72}, {"transition": "(0/-1)", "above_valence_band_eV": {"HSE06": 0.62, "PBE0": 0.96, "r2SCAN": 0.38, "r2SCAN_in_the_large_cell": 0.35}, "below_conduction_band_in_HSE06_eV": 5.18}]}, "O_N": {"stable_charges_in_HSE06": [1, -1], "charge_transition_levels": [{"transition": "(+1/-1)", "above_valence_band_eV": {"HSE06": 5.41, "PBE0": 5.8, "r2SCAN": 4.83, "r2SCAN_in_the_large_cell": 4.83}, "below_conduction_band_in_HSE06_eV": 0.38}], "levels_of_metastable_charges_between": [{"transition": "(+1/0)", "above_valence_band_eV": {"HSE06": 5.42, "PBE0": 5.82, "r2SCAN": 4.78, "r2SCAN_in_the_large_cell": 4.78}, "below_conduction_band_in_HSE06_eV": 0.37}, {"transition": "(0/-1)", "above_valence_band_eV": {"HSE06": 5.4, "PBE0": 5.77, "r2SCAN": 4.87, "r2SCAN_in_the_large_cell": 4.88}, "below_conduction_band_in_HSE06_eV": 0.39}]}}, "states": [{"method": "HSE06", "charge": 1, "stable_for_fermi_levels_eV": null, "net_spin_μB": 1, "structure": "One Mg lies on a 4-fold site of B, with 1 O at 1.81 Å and 3 N at 1.82 to 1.86 Å. One O lies on a 4-fold site of N, with 3 B at 1.57 to 1.58 Å and 1 Mg at 1.81 Å. Those two atoms are 1.81 Å apart. Its largest moments, in μB, are 0.38 on N and 0.10 on N.", "energy_eV": {"HSE06": -1945.841}, "of_which_Kumagai_Oba_correction_eV": 0.296}, {"method": "HSE06", "charge": 0, "stable_for_fermi_levels_eV": [0.0, 5.79], "net_spin_μB": 0, "structure": "One Mg lies on a 4-fold site of B, with 1 O at 1.81 Å and 3 N at 1.82 Å. One O lies on a 4-fold site of N, with 3 B at 1.57 Å and 1 Mg at 1.81 Å. Those two atoms are 1.81 Å apart.", "energy_eV": {"HSE06": -1945.838}, "of_which_Kumagai_Oba_correction_eV": 0, "nearest_atoms": ["Mg 0.52 -0.52 0.52", "O -0.52 0.52 -0.52", "B -1.34 -0.55 -1.34", "B -1.34 1.34 0.55", "B 0.55 1.34 -1.34", "N 1.58 0.51 1.58", "N 1.58 -1.58 -0.51", "N -0.51 -1.58 1.58"]}, {"method": "HSE06", "charge": -1, "stable_for_fermi_levels_eV": null, "net_spin_μB": 1, "structure": "One O lies 0.38 Å from a 4-fold site of N, with 2 B at 1.44 to 1.45 Å and 1 Mg at 1.77 Å. One Mg lies on a 4-fold site of B, with 1 O at 1.77 Å and 3 N at 1.83 to 1.87 Å. Those two atoms are 1.77 Å apart. Its largest moments, in μB, are 0.45 on B.", "energy_eV": {"HSE06": -1939.704}, "of_which_Kumagai_Oba_correction_eV": 0.165}, {"method": "HSE06", "charge": -2, "stable_for_fermi_levels_eV": null, "net_spin_μB": 0, "structure": "One O lies 0.38 Å from a 4-fold site of N, with 2 B at 1.44 Å and 1 Mg at 1.77 Å. One Mg lies on a 4-fold site of B, with 1 O at 1.77 Å and 3 N at 1.82 to 1.89 Å. Those two atoms are 1.77 Å apart. Of the host's other atoms, these have drawn together: B–B from 2.55 to 1.63 Å. Of the host's other atoms, these have drawn apart: B–N from 1.56 to 2.23 Å.", "energy_eV": {"HSE06": -1933.992}, "of_which_Kumagai_Oba_correction_eV": 0.815}], "search": {"charges_tried": [-4, -3, -2, -1, 0, 1, 2], "r2SCAN_relaxations_in_the_small_cell": 346, "r2SCAN_relaxations_in_the_main_cell": 27, "HSE06_relaxations": 8}, "host_crystal": {"lattice": "relaxed in r²SCAN", "primitive_cell_Å": ["1.8048 -1.8048 0.0000", "-1.8048 0.0000 -1.8048", "1.8048 1.8048 0.0000"], "atoms_Å": ["B 0.0000 0.0000 0.0000", "N 0.9024 -0.9024 -0.9024"], "static_permittivity_in_r2SCAN_xx_yy_zz": [6.9, 6.9, 6.9], "supercells": {"small": {"atoms": 96, "nearest_image_Å": 8.8}, "main": {"atoms": 216, "nearest_image_Å": 10.8, "matrix": [[-3, 0, 3], [-3, 0, -3], [-3, -6, -3]], "k_point": [0.23, -0.23, -0.25]}, "large": {"atoms": 512, "nearest_image_Å": 14.4}}}, "run_times": ["search of many r²SCAN relaxations, four at a time, in the small cell, 11 runs (96 atoms): 356 to 799 s each on 16 vCPUs (AMD EPYC).", "r²SCAN relaxation, in the main cell, 29 runs: 24 to 137 s each on 8 vCPUs (AMD EPYC, Intel Xeon).", "HSE06 band edges, in the primitive cell (2 atoms): 5 s on 32 vCPUs (AMD EPYC).", "r²SCAN band edges, in the primitive cell, 2 runs (2 atoms): 6 to 28 s each on 32 vCPUs (AMD EPYC).", "HSE06 relaxation, in the main cell, 9 runs: 4 to 13 s each on one H100.", "r²SCAN relaxation, in the large cell, 4 runs: 4 to 8 s each on one H100.", "PBE0 relaxation, in the main cell, 4 runs: 4 to 11 s each on one H100.", "PBE0 band edges, in the primitive cell (2 atoms): 5 s on 32 vCPUs (AMD EPYC)."]}